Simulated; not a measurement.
{"property": "XPS core-level shifts at a defect", "host": "crystalline InGaZnO₄, with Ga and Zn ordered in rows", "formula": "InGaZnO4", "space_group": "P2/m", "defect": "Hf on a site of Ga", "symbol": "Hf_Ga(+1)", "charge": 1, "series": ["Core-level shifts of the host's atoms around a guest on a site of Ga in crystalline InGaZnO₄, with Ga and Zn ordered in rows"], "method": "Every value is calculated by DFT, and not measured, in the plane-wave PAW program VASP 6.6.1. The cell has 168 sites, on a lattice from r²SCAN in our DFT code, with one mean-value k-point, a cutoff of 410 eV, a finer grid for the density than usual and the PAW files Ga_d_GW, Hf_sv_GW, In_d, O and Zn. The start is the lowest state of this charge in an earlier search of many sites, shapes and spins, in r²SCAN and HSE06. Its relaxation is in the meta-GGA r²SCAN, as a closed shell. That state's bonds, charges and core levels are used to choose at most three atoms, within 5.5 Å of the defect. On that structure, r²SCAN, the screened hybrid HSE06 and the GGA PBEsol give each one's binding energy as the difference of two total energies (ΔSCF), without and with a whole core hole. Its electron leaves the cell, the valence electrons relax, and the atoms and the other core electrons are held. The hole has no spin, and there is no spin–orbit coupling. Such an energy holds a constant of the PAW file, so only its shift is given, from a reference in the same supercell. Our own code aligns each cell with the perfect one by its far atoms' core levels, and takes out the potential of a charged defect's images, as Kumagai and Oba's point charges (Phys. Rev. B 89, 195205) in the crystal's calculated static permittivity. Bader charges are from critic2, with the smooth valence density summed in the whole density's basins, so they can differ from all-electron ones. The warm-ups start from neutral atoms' density, which in a charged cell draws a harmless warning from VASP's mixer (BRMIX).", "definitions": "A positive shift is to a higher binding energy. It's that between two peaks of one sample, with one Fermi level, in the limit of few defects. A defect that moves the Fermi level also moves all the peaks together, which isn't counted. A charged defect's own potential is counted, with no screening by free carriers or by a nearby defect of the other sign. The initial-state part is from the Kohn–Sham core level in the ground state, and the screening part is the rest, which is negative where the electrons screen the hole better than at the reference. The final state is the one that an SCF with a closed shell reached, and there are no satellites, widths or intensities. Few atoms lie beside a dilute defect, so a shift doesn't show that its peak could be seen. A small v is a vacancy.", "lab_check": "This method missed its lab check, whose mark was a mean miss of 25%. On 36 shifts of a host's atom with one or two known bonds changed, r²SCAN's mean miss was 0.63 eV, or 56% of the measured shifts' mean size (59% in HSE06 and 52% in PBEsol). Of the 34 that were measured at 0.3 eV or more, it gave 33 the right sign and 1 almost no shift, but it gave the smaller shift of Si–H in silicon the wrong sign. All are lines of O, C, Si, Ge or As, so no metal's line was checked, and none was measured at a lone defect in a bulk crystal. They are of the same bond at a surface, at an interface or in a film, where its strain, screening and charge differ. Our shift was too large in 13 of the 14 where our defect was charged (mostly O–H), and too small in 15 of the 22 where it was neutral. On 6 shifts between two forms of a guest, mostly in heavily doped or implanted samples, r²SCAN's mean miss was 2.55 eV (89%), with every sign right. Most of that miss is from two shifts in SiO₂ between forms of opposite charge, which it made about 2.5 times too large.", "known_error": "In our tests in r²SCAN, a cell about twice as large moved 35 shifts at 16 charged defects by a mean 0.02 eV (1.5% of their mean size) and at most 0.08, and 12 shifts at 6 neutral ones by a mean 0.04 eV (6%) and at most 0.15, at a deep defect in silicon. A cutoff of 600 eV with harder PAW files for the light elements moved 20 shifts by a mean 0.01 eV (0.7%). Like atoms' core levels in the perfect cells differ by up to 0.04 eV, and mostly by under 0.01, so a shift of under 0.1 eV means little. Searching 47 defects again, with three times the random moves, found a state that was over 0.1 eV lower at 5 of their 154 stable charges (3%), all in oxides.", "notes": ["Hf's own line isn't given, as this defect is the reference for Hf's other forms in this crystal."], "lines": [{"line": "O 1s", "atom": "O4", "which": "the O whose bonds the defect changes most, or one of several such, which is on or near a site of its own, 2.0 Å from the nearest part of the defect", "neighbours_in_r²SCAN": "1 Ga at 1.90 Å, 1 Hf at 1.99 Å and 2 Zn at 2.01 to 2.44 Å", "Bader_charge_in_r²SCAN_e": -1.3, "against": "the line of O on the same kind of site in the perfect crystal", "shift_eV": {"r²SCAN": 0.54, "HSE06": 0.56, "PBEsol": 0.5}, "shift_from_the_mean_line_of_all_its_sites_eV": {"r²SCAN": 0.8, "HSE06": 0.83, "PBEsol": 0.76}, "agreement_between_methods": "The three methods agree on the sign. They span 0.06 eV, or 11% of their mean size.", "parts_in_r²SCAN_eV": {"initial_state": 0.53, "screening": 0.01}, "alignment_and_images_included_in_r²SCAN_eV": 0.33, "reference_sites_in_r²SCAN": [{"share": 0.25, "neighbours": "2 Ga at 1.88 to 2.15 Å and 2 Zn at 1.97 to 1.98 Å", "Bader_charge_e": -1.3, "shift_from_the_mean_eV": 0.07}, {"is_this_atom's": true, "share": 0.25, "neighbours": "2 Ga at 1.89 to 1.90 Å and 2 Zn at 1.99 to 2.34 Å", "Bader_charge_e": -1.3, "shift_from_the_mean_eV": 0.27}, {"share": 0.25, "neighbours": "1 Zn at 1.98 Å and 3 In at 2.15 to 2.17 Å", "Bader_charge_e": -1.28, "shift_from_the_mean_eV": -0.24}, {"share": 0.25, "neighbours": "1 Ga at 1.94 Å and 3 In at 2.21 to 2.23 Å", "Bader_charge_e": -1.3, "shift_from_the_mean_eV": -0.1}]}, {"line": "O 1s", "atom": "O6", "which": "of the O at and around the defect, the one with the largest initial-state shift, which is on or near a site of its own, 2.2 Å from the nearest part of the defect", "neighbours_in_r²SCAN": "1 Ga at 1.90 Å, 2 Zn at 2.04 Å and 1 Hf at 2.18 Å", "Bader_charge_in_r²SCAN_e": -1.33, "against": "the line of O on the same kind of site in the perfect crystal", "shift_eV": {"r²SCAN": 0.8, "HSE06": 0.85, "PBEsol": 0.73}, "shift_from_the_mean_line_of_all_its_sites_eV": {"r²SCAN": 0.87, "HSE06": 0.91, "PBEsol": 0.82}, "agreement_between_methods": "The three methods agree on the sign. They span 0.12 eV, or 15% of their mean size.", "parts_in_r²SCAN_eV": {"initial_state": 0.75, "screening": 0.05}, "alignment_and_images_included_in_r²SCAN_eV": 0.34, "reference_sites_in_r²SCAN": [{"is_this_atom's": true, "share": 0.25, "neighbours": "2 Ga at 1.88 to 2.15 Å and 2 Zn at 1.97 to 1.98 Å", "Bader_charge_e": -1.3, "shift_from_the_mean_eV": 0.07}, {"share": 0.25, "neighbours": "2 Ga at 1.89 to 1.90 Å and 2 Zn at 1.99 to 2.34 Å", "Bader_charge_e": -1.3, "shift_from_the_mean_eV": 0.27}, {"share": 0.25, "neighbours": "1 Zn at 1.98 Å and 3 In at 2.15 to 2.17 Å", "Bader_charge_e": -1.28, "shift_from_the_mean_eV": -0.24}, {"share": 0.25, "neighbours": "1 Ga at 1.94 Å and 3 In at 2.21 to 2.23 Å", "Bader_charge_e": -1.3, "shift_from_the_mean_eV": -0.1}]}, {"line": "Ga 2p", "atom": "Ga7", "which": "of the Ga at and around the defect, the one with the largest initial-state shift, which is on or near a site of its own, 3.2 Å from the nearest part of the defect", "neighbours_in_r²SCAN": "5 O at 1.87 to 2.41 Å", "Bader_charge_in_r²SCAN_e": 1.92, "against": "the line of Ga in the perfect crystal", "shift_eV": {"r²SCAN": 0.54, "HSE06": 0.55, "PBEsol": 0.51}, "agreement_between_methods": "The three methods agree on the sign. They span 0.04 eV, or 8% of their mean size.", "parts_in_r²SCAN_eV": {"initial_state": 0.55, "screening": -0.01}, "alignment_and_images_included_in_r²SCAN_eV": 0.33, "reference_sites_in_r²SCAN": [{"neighbours": "5 O at 1.88 to 2.15 Å", "Bader_charge_e": 1.93}]}], "structure_in_r²SCAN": {"shape": "One Hf lies on a 5-fold site of Ga, with 5 O at 1.95 to 2.18 Å.", "largest_force_eV_per_Å": 0.03, "triplet_above_the_closed_shell_at_this_structure_and_k_point_eV": 2.62, "nearest_and_most_shifted_atoms": {"columns": "atom, x, y and z (Å from the defect's middle), Bader charge (e), and initial-state shift (eV; Ga 2p, In 3d, O 1s and Zn 2p) from its own site in the perfect crystal, or for one of the defect's own atoms from its reference", "rows": ["Hf1 0.000 0.000 0.000 +2.54 –", "O2 1.677 0.967 -0.194 -1.29 +0.43", "O3 -1.686 1.032 -0.187 -1.30 +0.52", "O4 0.052 -1.976 -0.187 -1.30 +0.53", "O5 -0.010 -0.006 2.021 -1.32 +0.45", "O6 0.059 0.032 -2.178 -1.33 +0.75", "Ga7 1.661 0.955 -2.601 +1.92 +0.55", "Zn8 -0.014 -1.953 -2.625 +1.32 +0.53", "Zn9 -1.699 0.962 -2.629 +1.32 +0.53", "Ga10 1.696 -2.907 0.012 +1.93 +0.35", "Ga11 -1.670 2.923 0.013 +1.93 +0.35", "Zn12 1.690 2.919 0.108 +1.34 +0.37", "Zn13 -1.700 -2.916 0.081 +1.33 +0.40", "Zn14 3.375 0.004 0.112 +1.34 +0.37", "Zn15 -3.378 -0.012 0.084 +1.33 +0.40", "In16 -1.668 0.967 3.147 +1.95 +0.32"]}, "primitive_cell_Å": ["6.6346 0.0248 0.0275", "-1.6479 2.8543 0.0000", "1.6985 0.9806 8.6074"], "supercell_matrix": [[-2, -3, 1], [0, 3, -1], [-1, -3, -1]], "nearest_image_Å": 13.2}, "run_times": ["r²SCAN relaxation in VASP, with core levels and a triplet's single point (168 atoms): 1,854 s on 16 vCPUs (AMD EPYC).", "r²SCAN relaxation of the perfect cell in VASP, with core levels (168 atoms): 1,183 s on 16 vCPUs (AMD EPYC).", "r²SCAN single point in VASP, and its Bader charges in critic2, 2 runs (168 atoms): 544 to 760 s each on 16 vCPUs (AMD EPYC).", "r²SCAN single points without a core hole and with each, in VASP, from a semilocal warm-up, 3 runs (168 atoms): 829 to 2,516 s each on 16 vCPUs (AMD EPYC, Intel Xeon).", "HSE06 single point without a core hole, in VASP, from a semilocal warm-up, 2 runs (168 atoms): 2,836 to 3,777 s each on 16 vCPUs (AMD EPYC).", "HSE06 single point with a core hole, in VASP, from a semilocal warm-up, 8 runs (168 atoms): 2,747 to 3,359 s each on 16 vCPUs (AMD EPYC, Intel Xeon).", "PBEsol single points without a core hole and with each, in VASP, from a semilocal warm-up, 3 runs (168 atoms): 487 to 3,202 s each on 16 vCPUs (AMD EPYC).", "PBEsol single point without a core hole, in VASP, from a semilocal warm-up (168 atoms): 293 s on 16 vCPUs (AMD EPYC)."]}